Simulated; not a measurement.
{"material": "CuTe on β-Ga₂O₃(001)", "family": "contacts to zinc oxide and gallium oxide", "design": {"semiconductor": "beta-Ga2O3", "face": "(001)", "contact": "CuTe"}, "name": "CuTe on β-Ga₂O₃(001)", "semiconductor": "beta-Ga2O3", "semiconductor_face": "(001)", "contact": "CuTe", "contact_structure": "relaxed from COD 1526237", "contact_space_group": "Pmmn", "spin": "none, so any magnetic order is left out", "terminating_element": null, "segregated_element": null, "method": "Periodic cells of alternating semiconductor and contact, each with two interfaces and its own orientation of the contact, which takes the strain. The learned potential PET-MAD chose each cell's endings and arrangement. The DFT code then relaxed all but the semiconductor's middle in r²SCAN (PAW, 480 eV). A barrier joins r²SCAN's Fermi level to the bulk's HSE06 band edges through the electrostatic potential in that middle. It and the interface energy are means of the cell's two interfaces. The interface energy is against the bulk semiconductor and the strained contact, whose strain energy is the learned potential's, at the chemical potentials given, which are in the middle of any range that is left free, and against the pure element for any added atoms. That with no reservoir has each cell at the potentials that favour it least, of those that the two crystals allow. A relaxation has settled once its forces are under 0.12 eV/Å and the next step promises under 0.03 eV, or once they are under 0.35 eV/Å and two steps have gained under 0.03 eV.", "check_against_measurements": {"summary": "This method failed its comparison with measurements on such contacts. Against published electron barriers of 28 contacts on ZnO and β-Ga₂O₃, it was 0.57 eV off (root mean square), and 0.28 eV too low on average. The difference between two contacts was 0.75 eV off, which is worse than the 0.25 eV of predicting none, as it makes barriers vary with the metal far more than measured ones do. Compounds and interface energies are unchecked. That comparison came before the search was made to favour stoichiometric faces, and a rerun of most of its cases was still worse than predicting none. The calculated gaps of ZnO and β-Ga₂O₃ are only 2.50 and 4.19 eV, against a measured 3.35 (as quoted in Allen's thesis, University of Canterbury, 2008) and 4.88 (as quoted by Mock et al., Physical Review B 96, 245205, 2017), so hole barriers are probably too low. So these values are this method's, and aren't known to be a real contact's.", "properties": {}}, "notes": ["every interface is clean and at 0 K; the search lets the outer 3 to 4 Å of each crystal mix, which for a reactive metal can take up most or all of the contact, as that may be only 11 Å thick", "the search is short and can miss the lowest arrangement, and the barriers have no image lowering or band bending", "the k-mesh is shifted to leave out the zone's centre, so states at a band's very edge aren't sampled; a negative barrier means that the Fermi level lies in the band, and its size is rough", "in choosing the cells, any more or less O than a stoichiometric face has was priced at whichever end of the semiconductor's range of chemical potentials favours it least"], "caution": "Some of these results are doubtful; see the notes after them.", "electron_barrier_eV": 1.19, "hole_barrier_eV": 2.99, "hse06_band_gap_eV": 4.19, "interface_energy_J_per_m2": 1.52, "interface_energy_with_no_reservoir_J_per_m2": 1.56, "values_are": "means over the cells", "cells_without_a_result": 0, "barrier_standard_error_eV": 0.14, "barrier_standard_error_is": "from the 0.27 eV by which such a contact's cells usually scatter", "chemical_potentials_against_the_elements_eV": {"Ga": -2.61, "O": -1.74, "Cu": -0.08, "Te": -0.08}, "cells": [{"contact_face": "(010)", "contact_strains_percent": [4.7, -0.5], "area_angstrom2": 74.5, "formula": "Cu19Ga64O96Te21", "electron_barrier_eV": 1.12, "hole_barrier_eV": 3.07, "interface_energy_J_per_m2": 1.41, "rough_electron_barriers_at_the_semiconductors_upper_and_lower_faces_from_the_field_in_its_middle_eV": [0.96, 1.27], "k_mesh": [4, 4, 1], "largest_force_eV_per_angstrom": 0.042, "relaxation_settled": true, "thickest_mixed_layer_angstrom": 0.0, "contact_atoms": 40, "contact_atoms_over_3.6_angstrom_from_the_semiconductors": 27, "structure_from_the_learned_potential": {"lattice_angstrom": [[4.557, 6.128, 0.0], [-7.596, 6.128, 0.0], [-2.121, -1.387, 36.79]], "species": ["Te", "Cu", "Cu", "Te", "Te", "Te", "Te", "Cu", "Cu", "Te", "Cu", "O", "O", "O", "O", "Ga", "Ga", "Ga", "Ga", "O", "O", "O", "O", "Ga", "Ga", "Ga", "Ga", "O", "O", "O", "O", "O", "O", "O", "O", "Ga", "Ga", "Ga", "Ga", "O", "O", "O", "O", "Ga", "Ga", "Ga", "Ga", "O", "O", "O", "O", "O", "O", "O", "O", "Ga", "Ga", "Ga", "Ga", "O", "O", "O", "O", "Ga", "Ga", "Ga", "Ga", "O", "O", "O", "O", "O", "O", "O", "O", "Ga", "Ga", "Ga", "Ga", "O", "O", "O", "O", "Ga", "Ga", "Ga", "Ga", "O", "O", "O", "O", "O", "O", "O", "O", "Ga", "Ga", "Ga", "Ga", "O", "O", "O", "O", "Ga", "Ga", "Ga", "Ga", "O", "O", "O", "O", "O", "O", "O", "O", "Ga", "Ga", "Ga", "Ga", "O", "O", "O", "O", "Ga", "Ga", "Ga", "Ga", "O", "O", "O", "O", "O", "O", "O", "O", "Ga", "Ga", "Ga", "Ga", "O", "O", "O", "O", "Ga", "Ga", "Ga", "Ga", "O", "O", "O", "O", "O", "O", "O", "O", "Ga", "Ga", "Ga", "Ga", "Ga", "O", "O", "O", "O", "Ga", "Ga", "Ga", "O", "O", "O", "O", "Te", "Cu", "Cu", "Cu", "Te", "Te", "Te", "Te", "Cu", "Cu", "Te", "Te", "Te", "Te", "Cu", "Cu", "Cu", "Cu", "Cu", "Cu", "Te", "Te", "Te", "Te", "Te", "Te", "Cu", "Cu", "Cu"], "cartesian_positions_angstrom": [[-0.629, 0.884, -14.755], [-3.786, 10.578, -14.66], [1.463, 6.207, -14.61], [0.09, 8.336, -13.792], [-2.723, 8.984, -13.021], [1.648, 3.827, -12.753], [-1.356, 3.941, -12.755], [3.035, 6.143, -12.557], [0.234, 6.113, -12.514], [-3.896, 4.997, -12.14], [-2.141, 11.077, -11.869], [-3.174, 6.266, -10.729], [-6.134, 6.26, -10.672], [3.051, 6.202, -10.67], [-0.005, 6.186, -10.621], [-1.464, 3.342, -10.177], [1.562, 3.396, -10.16], [-2.972, 9.474, -10.099], [0.065, 9.486, -10.084], [1.564, 8.465, -9.962], [-1.45, 8.463, -9.958], [-4.513, 8.515, -9.92], [0.052, 2.385, -9.873], [1.527, 6.542, -9.561], [-1.501, 6.536, -9.542], [-0.029, 0.466, -9.532], [-4.63, 6.612, -9.479], [-1.563, 4.665, -8.864], [1.535, 4.669, -8.81], [-3.023, 10.795, -8.801], [-4.569, 4.683, -8.791], [-3.029, 6.76, -8.162], [3.049, 6.745, -8.116], [-6.073, 6.762, -8.099], [-0.004, 6.729, -8.098], [-3.043, 4.844, -7.419], [3.04, 4.85, -7.412], [0.005, 4.856, -7.411], [-1.52, 10.98, -7.393], [-3.047, 2.926, -7.138], [-1.517, 9.055, -7.131], [-4.552, 9.059, -7.121], [-0.009, 2.948, -7.11], [-3.035, 8.064, -6.805], [-1.524, 1.945, -6.802], [-0.003, 8.058, -6.793], [-6.082, 8.094, -6.788], [-3.038, 11.346, -6.261], [-4.552, 5.225, -6.261], [1.524, 5.213, -6.261], [-1.528, 5.208, -6.274], [-0.001, 7.605, -5.025], [-1.521, 1.484, -5.032], [-3.037, 7.605, -5.035], [-6.078, 7.611, -5.027], [-3.038, 10.878, -4.484], [-4.557, 4.751, -4.484], [1.519, 4.751, -4.484], [-1.519, 4.751, -4.484], [0.0, 3.757, -4.196], [-4.557, 9.885, -4.196], [-3.038, 3.757, -4.196], [-1.519, 9.885, -4.196], [0.0, 1.848, -3.866], [-4.557, 7.976, -3.866], [1.519, 7.976, -3.866], [-1.519, 7.976, -3.866], [-3.038, 12.213, -3.178], [-4.557, 6.085, -3.178], [1.519, 6.085, -3.178], [-1.519, 6.085, -3.178], [0.0, 8.141, -2.462], [-1.519, 2.013, -2.462], [-3.038, 8.141, -2.462], [-6.076, 8.141, -2.462], [0.0, 6.251, -1.775], [3.038, 6.251, -1.775], [-3.038, 6.251, -1.775], [-6.076, 6.251, -1.775], [0.0, 4.341, -1.445], [3.038, 4.341, -1.445], [-3.038, 4.341, -1.445], [-1.519, 10.469, -1.445], [0.0, 9.476, -1.156], [-1.519, 3.348, -1.156], [-3.038, 9.476, -1.156], [1.519, 3.348, -1.156], [0.0, 0.476, -0.616], [-4.557, 6.604, -0.616], [1.519, 6.604, -0.616], [-1.519, 6.604, -0.616], [0.0, 9.008, 0.616], [-1.519, 2.88, 0.616], [-3.038, 9.008, 0.616], [1.519, 2.88, 0.616], [0.0, 0.008, 1.156], [-4.557, 6.136, 1.156], [1.519, 6.136, 1.156], [-1.519, 6.136, 1.156], [0.0, 5.143, 1.445], [3.038, 5.143, 1.445], [-3.038, 5.143, 1.445], [-6.076, 5.143, 1.445], [0.0, 3.233, 1.775], [-4.557, 9.361, 1.775], [-3.038, 3.233, 1.775], [-1.519, 9.361, 1.775], [0.0, 1.343, 2.462], [-4.557, 7.471, 2.462], [1.519, 7.471, 2.462], [-1.519, 7.471, 2.462], [0.0, 9.527, 3.178], [-1.519, 3.399, 3.178], [-3.038, 9.527, 3.178], [1.519, 3.399, 3.178], [0.0, 7.636, 3.866], [-1.519, 1.509, 3.866], [-3.038, 7.636, 3.866], [-6.076, 7.636, 3.866], [0.0, 5.727, 4.196], [3.038, 5.727, 4.196], [-3.038, 5.727, 4.196], [-6.076, 5.727, 4.196], [-4.557, 4.734, 4.484], [-1.519, 4.734, 4.484], [-3.038, 10.861, 4.484], [1.519, 4.734, 4.484], [-0.006, 1.866, 5.032], [-4.554, 8.008, 5.035], [1.516, 8.017, 5.023], [-1.509, 7.983, 5.059], [-4.552, 4.275, 6.288], [-1.549, 4.274, 6.259], [-3.022, 10.402, 6.274], [1.52, 4.256, 6.242], [1.521, 7.58, 6.775], [0.002, 1.378, 6.792], [-4.557, 7.544, 6.804], [-1.51, 7.558, 6.844], [-6.067, 6.53, 7.096], [-3.036, 6.566, 7.153], [3.015, 6.542, 7.132], [0.027, 6.566, 7.222], [-0.016, 4.598, 7.351], [3.053, 4.605, 7.385], [-3.052, 4.652, 7.443], [-1.515, 10.76, 7.455], [-0.02, 2.74, 8.057], [-4.553, 8.878, 8.115], [-1.511, 8.88, 8.174], [-3.06, 2.701, 8.176], [1.509, 4.796, 8.734], [-1.529, 4.833, 8.784], [-3.043, 10.963, 8.876], [-4.548, 4.815, 8.893], [-1.48, 2.936, 9.481], [1.528, 2.925, 9.536], [-3.049, 9.07, 9.599], [1.448, 6.34, 9.616], [-0.041, 9.112, 9.679], [-6.099, 7.14, 9.792], [3.003, 7.144, 9.89], [-3.044, 7.133, 9.997], [-0.056, 7.115, 10.164], [-4.599, 6.181, 10.177], [-1.572, 6.051, 10.2], [4.54, 6.157, 10.204], [0.016, 3.313, 10.579], [-4.59, 9.445, 10.668], [-2.959, 3.25, 10.718], [-1.566, 9.37, 10.763], [-2.145, 4.485, 12.245], [0.278, 2.993, 12.473], [-4.561, 9.412, 12.519], [-1.876, 9.04, 12.611], [-4.908, 5.438, 12.696], [-0.072, 0.434, 12.82], [-1.073, 6.843, 13.977], [1.226, 4.883, 13.921], [1.62, 2.238, 14.405], [-3.749, 6.851, 14.517], [-3.34, 9.413, 14.653], [-2.192, 3.316, 16.337], [-4.531, 5.156, 16.366], [0.464, 1.209, 16.454], [0.405, 3.877, 16.184], [-1.94, 6.012, 16.306], [-4.548, 7.959, 16.59], [-1.039, 4.607, 18.289], [-3.473, 6.345, 18.339], [1.448, 2.696, 18.32], [1.544, 5.329, 18.052], [-1.004, 7.37, 18.403], [-3.425, 9.251, 18.574], [-2.061, 3.516, 20.421], [-4.617, 5.097, 20.374], [0.517, 1.46, 20.405], [0.648, 4.166, 20.176], [-2.226, 6.254, 20.496], [-4.508, 7.668, 20.233]]}, "structure_relaxed_in_r2scan": {"lattice_angstrom": [[4.557, 6.128, 0.0], [-7.596, 6.128, 0.0], [-2.237, -1.627, 36.745]], "species": ["Te", "Cu", "Cu", "Te", "Te", "Te", "Te", "Cu", "Cu", "Te", "Cu", "O", "O", "O", "O", "Ga", "Ga", "Ga", "Ga", "O", "O", "O", "O", "Ga", "Ga", "Ga", "Ga", "O", "O", "O", "O", "O", "O", "O", "O", "Ga", "Ga", "Ga", "Ga", "O", "O", "O", "O", "Ga", "Ga", "Ga", "Ga", "O", "O", "O", "O", "O", "O", "O", "O", "Ga", "Ga", "Ga", "Ga", "O", "O", "O", "O", "Ga", "Ga", "Ga", "Ga", "O", "O", "O", "O", "O", "O", "O", "O", "Ga", "Ga", "Ga", "Ga", "O", "O", "O", "O", "Ga", "Ga", "Ga", "Ga", "O", "O", "O", "O", "O", "O", "O", "O", "Ga", "Ga", "Ga", "Ga", "O", "O", "O", "O", "Ga", "Ga", "Ga", "Ga", "O", "O", "O", "O", "O", "O", "O", "O", "Ga", "Ga", "Ga", "Ga", "O", "O", "O", "O", "Ga", "Ga", "Ga", "Ga", "O", "O", "O", "O", "O", "O", "O", "O", "Ga", "Ga", "Ga", "Ga", "O", "O", "O", "O", "Ga", "Ga", "Ga", "Ga", "O", "O", "O", "O", "O", "O", "O", "O", "Ga", "Ga", "Ga", "Ga", "Ga", "O", "O", "O", "O", "Ga", "Ga", "Ga", "O", "O", "O", "O", "Te", "Cu", "Cu", "Cu", "Te", "Te", "Te", "Te", "Cu", "Cu", "Te", "Te", "Te", "Te", "Cu", "Cu", "Cu", "Cu", "Cu", "Cu", "Te", "Te", "Te", "Te", "Te", "Te", "Cu", "Cu", "Cu"], "cartesian_positions_angstrom": [[-0.571, 0.919, -14.725], [-3.709, 10.645, -14.695], [1.472, 6.322, -14.614], [0.057, 8.365, -13.74], [-2.812, 9.0, -13.041], [1.674, 3.797, -12.748], [-1.379, 4.016, -12.738], [2.959, 6.078, -12.585], [0.224, 6.121, -12.524], [-3.937, 4.982, -12.136], [-2.234, 11.11, -11.874], [-3.18, 6.25, -10.716], [-6.133, 6.264, -10.661], [3.067, 6.251, -10.678], [0.006, 6.201, -10.617], [-1.47, 3.349, -10.18], [1.559, 3.389, -10.162], [-2.986, 9.494, -10.122], [0.05, 9.485, -10.084], [1.559, 8.482, -9.91], [-1.47, 8.466, -9.947], [-4.515, 8.517, -9.876], [0.046, 2.395, -9.846], [1.537, 6.554, -9.573], [-1.5, 6.542, -9.553], [-0.029, 0.48, -9.526], [-4.628, 6.616, -9.476], [-1.554, 4.674, -8.846], [1.542, 4.678, -8.809], [-3.03, 10.801, -8.791], [-4.573, 4.682, -8.773], [-3.03, 6.76, -8.151], [3.05, 6.754, -8.104], [-6.071, 6.769, -8.087], [-0.005, 6.739, -8.091], [-3.04, 4.857, -7.423], [3.04, 4.862, -7.419], [0.006, 4.871, -7.423], [-1.522, 10.989, -7.4], [-3.047, 2.943, -7.102], [-1.517, 9.067, -7.105], [-4.55, 9.074, -7.086], [-0.008, 2.963, -7.086], [-3.034, 8.073, -6.809], [-1.523, 1.959, -6.804], [-0.001, 8.068, -6.797], [-6.081, 8.107, -6.788], [-3.037, 11.348, -6.252], [-4.553, 5.227, -6.251], [1.523, 5.214, -6.255], [-1.525, 5.212, -6.264], [-0.001, 7.621, -5.019], [-1.52, 1.499, -5.025], [-3.037, 7.621, -5.028], [-6.078, 7.626, -5.02], [-3.038, 10.878, -4.484], [-4.557, 4.751, -4.484], [1.519, 4.751, -4.484], [-1.519, 4.751, -4.484], [0.0, 3.757, -4.196], [-4.557, 9.885, -4.196], [-3.038, 3.757, -4.196], [-1.519, 9.885, -4.196], [0.0, 1.848, -3.866], [-4.557, 7.976, -3.866], [1.519, 7.976, -3.866], [-1.519, 7.976, -3.866], [-3.038, 12.213, -3.178], [-4.557, 6.085, -3.178], [1.519, 6.085, -3.178], [-1.519, 6.085, -3.178], [0.0, 8.141, -2.462], [-1.519, 2.013, -2.462], [-3.038, 8.141, -2.462], [-6.076, 8.141, -2.462], [0.0, 6.251, -1.775], [3.038, 6.251, -1.775], [-3.038, 6.251, -1.775], [-6.076, 6.251, -1.775], [0.0, 4.341, -1.445], [3.038, 4.341, -1.445], [-3.038, 4.341, -1.445], [-1.519, 10.469, -1.445], [0.0, 9.476, -1.156], [-1.519, 3.348, -1.156], [-3.038, 9.476, -1.156], [1.519, 3.348, -1.156], [0.0, 0.476, -0.616], [-4.557, 6.604, -0.616], [1.519, 6.604, -0.616], [-1.519, 6.604, -0.616], [0.0, 9.008, 0.616], [-1.519, 2.88, 0.616], [-3.038, 9.008, 0.616], [1.519, 2.88, 0.616], [0.0, 0.008, 1.156], [-4.557, 6.136, 1.156], [1.519, 6.136, 1.156], [-1.519, 6.136, 1.156], [0.0, 5.143, 1.445], [3.038, 5.143, 1.445], [-3.038, 5.143, 1.445], [-6.076, 5.143, 1.445], [0.0, 3.233, 1.775], [-4.557, 9.361, 1.775], [-3.038, 3.233, 1.775], [-1.519, 9.361, 1.775], [0.0, 1.343, 2.462], [-4.557, 7.471, 2.462], [1.519, 7.471, 2.462], [-1.519, 7.471, 2.462], [0.0, 9.527, 3.178], [-1.519, 3.399, 3.178], [-3.038, 9.527, 3.178], [1.519, 3.399, 3.178], [0.0, 7.636, 3.866], [-1.519, 1.509, 3.866], [-3.038, 7.636, 3.866], [-6.076, 7.636, 3.866], [0.0, 5.727, 4.196], [3.038, 5.727, 4.196], [-3.038, 5.727, 4.196], [-6.076, 5.727, 4.196], [-4.557, 4.734, 4.484], [-1.519, 4.734, 4.484], [-3.038, 10.861, 4.484], [1.519, 4.734, 4.484], [-0.006, 1.849, 5.024], [-4.555, 7.991, 5.024], [1.517, 8.007, 5.007], [-1.509, 7.97, 5.049], [-4.552, 4.27, 6.278], [-1.548, 4.27, 6.249], [-3.021, 10.404, 6.265], [1.519, 4.257, 6.234], [1.522, 7.583, 6.767], [0.002, 1.371, 6.799], [-4.557, 7.531, 6.804], [-1.514, 7.552, 6.848], [-6.068, 6.519, 7.073], [-3.035, 6.549, 7.12], [3.012, 6.536, 7.106], [0.029, 6.563, 7.19], [-0.017, 4.59, 7.358], [3.055, 4.598, 7.391], [-3.054, 4.636, 7.454], [-1.513, 10.75, 7.467], [-0.017, 2.737, 8.051], [-4.556, 8.875, 8.092], [-1.517, 8.876, 8.162], [-3.047, 2.7, 8.155], [1.51, 4.802, 8.721], [-1.52, 4.835, 8.77], [-3.044, 10.964, 8.864], [-4.554, 4.81, 8.882], [-1.481, 2.937, 9.501], [1.529, 2.917, 9.526], [-3.043, 9.06, 9.592], [1.456, 6.36, 9.582], [-0.036, 9.119, 9.725], [-6.096, 7.131, 9.777], [3.015, 7.14, 9.878], [-3.045, 7.122, 9.95], [-0.055, 7.119, 10.126], [-4.597, 6.179, 10.187], [-1.572, 6.05, 10.203], [4.548, 6.15, 10.225], [0.027, 3.32, 10.57], [-4.588, 9.421, 10.637], [-2.953, 3.258, 10.701], [-1.582, 9.358, 10.765], [-2.089, 4.534, 12.298], [0.339, 3.014, 12.464], [-4.594, 9.298, 12.492], [-1.925, 8.953, 12.626], [-4.865, 5.383, 12.693], [-0.054, 0.482, 12.841], [-1.031, 6.832, 13.976], [1.296, 4.862, 14.006], [1.625, 2.189, 14.408], [-3.755, 6.867, 14.446], [-3.422, 9.428, 14.645], [-2.128, 3.264, 16.348], [-4.541, 5.159, 16.369], [0.423, 1.188, 16.477], [0.42, 3.869, 16.222], [-2.025, 6.095, 16.252], [-4.507, 7.9, 16.557], [-1.098, 4.657, 18.238], [-3.41, 6.324, 18.306], [1.461, 2.629, 18.291], [1.524, 5.285, 18.142], [-0.982, 7.357, 18.413], [-3.478, 9.247, 18.556], [-2.097, 3.413, 20.301], [-4.645, 5.063, 20.21], [0.433, 1.342, 20.269], [0.564, 4.065, 20.153], [-2.293, 6.277, 20.485], [-4.574, 7.625, 20.16]]}}, {"contact_face": "(001)", "contact_strains_percent": [1.8, -6.2], "area_angstrom2": 74.5, "formula": "Cu22Ga64O96Te26", "electron_barrier_eV": 1.54, "hole_barrier_eV": 2.65, "interface_energy_J_per_m2": 1.6, "k_mesh": [4, 2, 1], "largest_force_eV_per_angstrom": 0.181, "relaxation_settled": false, "thickest_mixed_layer_angstrom": 0.0, "contact_atoms": 48, "contact_atoms_over_3.6_angstrom_from_the_semiconductors": 32, "structure_from_the_learned_potential": {"lattice_angstrom": [[-6.077, 0.0, 0.0], [0.0, -12.256, 0.0], [-1.124, 2.493, 38.908]], "species": ["Cu", "Te", "Te", "Te", "Te", "Te", "Te", "Te", "Cu", "Cu", "Cu", "Cu", "O", "O", "O", "O", "Ga", "Ga", "Ga", "Ga", "O", "O", "O", "O", "Ga", "Ga", "Ga", "Ga", "O", "O", "O", "O", "O", "O", "O", "O", "Ga", "Ga", "Ga", "Ga", "O", "O", "O", "O", "Ga", "Ga", "Ga", "Ga", "O", "O", "O", "O", "O", "O", "O", "O", "Ga", "Ga", "Ga", "Ga", "O", "O", "O", "O", "Ga", "Ga", "Ga", "Ga", "O", "O", "O", "O", "O", "O", "O", "O", "Ga", "Ga", "Ga", "Ga", "O", "O", "O", "O", "Ga", "Ga", "Ga", "Ga", "O", "O", "O", "O", "O", "O", "O", "O", "Ga", "Ga", "Ga", "Ga", "O", "O", "O", "O", "Ga", "Ga", "Ga", "Ga", "O", "O", "O", "O", "O", "O", "O", "O", "Ga", "Ga", "Ga", "Ga", "O", "O", "O", "O", "Ga", "Ga", "Ga", "Ga", "O", "O", "O", "O", "O", "O", "O", "O", "Ga", "Ga", "Ga", "Ga", "O", "O", "O", "O", "Ga", "Ga", "Ga", "Ga", "O", "O", "O", "O", "O", "O", "O", "O", "Ga", "Ga", "Ga", "Ga", "O", "O", "O", "O", "Ga", "Ga", "Ga", "Ga", "O", "O", "O", "O", "Cu", "Cu", "Cu", "Cu", "Te", "Te", "Te", "Te", "Te", "Te", "Te", "Te", "Te", "Te", "Te", "Te", "Te", "Cu", "Cu", "Cu", "Cu", "Cu", "Cu", "Cu", "Cu", "Cu", "Cu", "Cu", "Cu", "Cu", "Te", "Te", "Te", "Te", "Te", "Te"], "cartesian_positions_angstrom": [[-3.481, 0.832, -16.901], [0.065, -4.385, -14.396], [-2.977, -4.475, -14.358], [-3.696, -10.779, -14.362], [-4.607, -8.089, -12.751], [-1.375, -8.607, -12.788], [-6.031, -1.903, -12.738], [-2.975, -1.987, -12.751], [-6.011, -5.769, -12.398], [-4.53, -11.936, -12.416], [-2.987, -5.91, -12.41], [-2.069, -11.241, -12.421], [-1.576, -12.063, -10.752], [-4.607, -12.207, -10.608], [-6.056, -6.11, -10.596], [-3.012, -6.129, -10.586], [-6.056, -2.756, -10.154], [-4.559, -8.841, -10.146], [-1.511, -8.869, -10.147], [-3.012, -2.77, -10.149], [-1.493, -3.783, -10.017], [-4.539, -3.773, -10.016], [-3.053, -9.863, -9.949], [0.017, -9.867, -9.911], [-0.062, -11.792, -9.566], [-1.5, -5.709, -9.503], [-4.536, -5.702, -9.503], [-3.062, -11.8, -9.53], [-0.037, -1.448, -8.854], [-4.552, -7.588, -8.784], [-3.028, -1.458, -8.851], [-1.51, -7.602, -8.793], [-1.527, -11.636, -8.133], [-3.033, -5.499, -8.104], [-6.072, -5.503, -8.105], [-4.555, -11.646, -8.108], [-3.034, -7.411, -7.399], [-6.071, -7.414, -7.398], [-4.566, -1.263, -7.421], [-1.525, -1.281, -7.422], [-4.563, -3.186, -7.161], [-1.523, -3.198, -7.153], [-3.036, -9.329, -7.118], [0.004, -9.329, -7.106], [-0.003, -4.176, -6.796], [-4.554, -10.319, -6.794], [-1.516, -10.315, -6.797], [-3.045, -4.172, -6.794], [-4.554, -7.033, -6.257], [-3.041, -0.928, -6.274], [-1.516, -7.036, -6.259], [-0.008, -0.924, -6.273], [-4.557, -10.784, -5.026], [-3.04, -4.635, -5.031], [-1.519, -10.784, -5.031], [0.0, -4.636, -5.031], [-4.557, -7.505, -4.484], [-3.038, -1.377, -4.484], [-1.519, -7.505, -4.484], [0.0, -1.377, -4.484], [-4.557, -2.371, -4.196], [-3.038, -8.498, -4.196], [-1.519, -2.371, -4.196], [0.0, -8.498, -4.196], [-4.557, -4.28, -3.866], [-3.038, -10.408, -3.866], [-1.519, -4.28, -3.866], [0.0, -10.408, -3.866], [-4.557, -6.171, -3.178], [-3.038, -0.043, -3.178], [-1.519, -6.171, -3.178], [0.0, -0.043, -3.178], [-4.557, -10.242, -2.462], [-3.038, -4.115, -2.462], [-1.519, -10.242, -2.462], [0.0, -4.115, -2.462], [-4.557, -12.133, -1.775], [-3.038, -6.005, -1.775], [-1.519, -12.133, -1.775], [0.0, -6.005, -1.775], [-4.557, -1.787, -1.445], [-3.038, -7.915, -1.445], [-1.519, -1.787, -1.445], [0.0, -7.915, -1.445], [-4.557, -8.908, -1.156], [-3.038, -2.78, -1.156], [-1.519, -8.908, -1.156], [0.0, -2.78, -1.156], [-4.557, -5.652, -0.616], [-3.038, -11.78, -0.616], [-1.519, -5.652, -0.616], [0.0, -11.78, -0.616], [-4.557, -9.376, 0.616], [-3.038, -3.248, 0.616], [-1.519, -9.376, 0.616], [0.0, -3.248, 0.616], [-4.557, -6.119, 1.156], [-3.038, -12.247, 1.156], [-1.519, -6.119, 1.156], [0.0, -12.247, 1.156], [-4.557, -0.985, 1.445], [-3.038, -7.113, 1.445], [-1.519, -0.985, 1.445], [0.0, -7.113, 1.445], [-4.557, -2.894, 1.775], [-3.038, -9.022, 1.775], [-1.519, -2.894, 1.775], [0.0, -9.022, 1.775], [-4.557, -4.785, 2.462], [-3.038, -10.913, 2.462], [-1.519, -4.785, 2.462], [0.0, -10.913, 2.462], [-4.557, -8.857, 3.178], [-3.038, -2.729, 3.178], [-1.519, -8.857, 3.178], [0.0, -2.729, 3.178], [-4.557, -10.747, 3.866], [-3.038, -4.619, 3.866], [-1.519, -10.747, 3.866], [0.0, -4.619, 3.866], [-4.557, -0.401, 4.196], [-3.038, -6.529, 4.196], [-1.519, -0.401, 4.196], [0.0, -6.529, 4.196], [-4.557, -7.522, 4.484], [-3.038, -1.394, 4.484], [-1.519, -7.522, 4.484], [0.0, -1.394, 4.484], [-4.557, -4.237, 5.026], [-3.038, -10.399, 5.033], [-1.519, -4.237, 5.026], [0.0, -10.402, 5.034], [-4.557, -8.006, 6.252], [-3.038, -1.839, 6.273], [-1.52, -8.006, 6.252], [0.001, -1.839, 6.273], [-3.036, -10.858, 6.8], [-1.517, -4.704, 6.799], [-4.557, -4.705, 6.798], [0.002, -10.862, 6.802], [0.001, -5.707, 7.079], [-3.037, -5.703, 7.087], [-1.519, -11.844, 7.163], [-4.553, -11.844, 7.164], [-6.077, -7.622, 7.392], [-3.039, -7.62, 7.391], [-4.559, -1.509, 7.42], [-1.516, -1.509, 7.419], [-1.517, -3.374, 8.116], [-4.559, -3.374, 8.116], [-3.038, -9.533, 8.108], [-6.076, -9.53, 8.101], [-4.552, -7.437, 8.775], [-1.527, -7.438, 8.775], [-3.039, -1.333, 8.862], [-6.077, -1.312, 8.876], [-4.558, -9.314, 9.515], [-3.038, -3.211, 9.581], [-1.521, -9.314, 9.515], [0.001, -3.217, 9.565], [0.002, -5.16, 9.839], [-3.035, -5.149, 9.862], [-4.556, -11.249, 10.021], [-1.527, -11.249, 10.017], [-3.041, -12.264, 10.123], [-4.557, -6.156, 10.107], [-1.515, -6.157, 10.108], [-0.003, 0.004, 10.168], [-6.078, -8.896, 10.578], [-3.04, -8.911, 10.603], [-4.573, -2.909, 10.725], [-1.502, -2.906, 10.726], [-4.496, -4.016, 12.269], [-1.579, -4.014, 12.268], [-3.026, -9.19, 12.41], [-6.064, -8.94, 12.428], [-3.045, -0.453, 12.842], [-0.022, -0.652, 12.814], [-4.56, -6.514, 12.742], [-1.51, -6.509, 12.745], [-3.039, -2.995, 14.086], [-6.078, -10.412, 14.337], [-2.975, -10.042, 14.658], [-7.599, -4.994, 17.25], [-7.594, -0.584, 17.349], [-7.659, -8.916, 17.689], [-4.586, -5.0, 17.215], [-4.576, -0.571, 17.294], [-4.647, -8.913, 17.664], [-3.054, -2.773, 16.692], [-7.721, -6.836, 19.2], [-7.584, -2.785, 18.777], [-7.704, -10.972, 19.274], [-4.487, -6.871, 19.185], [-4.64, -2.787, 18.724], [-4.498, -10.908, 19.265], [-6.063, -4.821, 19.468], [-6.028, -0.723, 19.574], [-6.165, -8.906, 19.969], [-3.118, -4.774, 19.495], [-3.152, -0.761, 19.598], [-2.971, -8.908, 20.051], [-6.14, -6.665, 21.382], [-6.07, -2.811, 21.091], [-6.148, -11.101, 21.501], [-3.078, -6.665, 21.469], [-3.021, -2.809, 21.118], [-3.082, -11.106, 21.579]]}, "structure_relaxed_in_r2scan": {"lattice_angstrom": [[-6.077, 0.0, 0.0], [0.0, -12.256, 0.0], [-1.434, 3.552, 39.781]], "species": ["Cu", "Te", "Te", "Te", "Te", "Te", "Te", "Te", "Cu", "Cu", "Cu", "Cu", "O", "O", "O", "O", "Ga", "Ga", "Ga", "Ga", "O", "O", "O", "O", "Ga", "Ga", "Ga", "Ga", "O", "O", "O", "O", "O", "O", "O", "O", "Ga", "Ga", "Ga", "Ga", "O", "O", "O", "O", "Ga", "Ga", "Ga", "Ga", "O", "O", "O", "O", "O", "O", "O", "O", "Ga", "Ga", "Ga", "Ga", "O", "O", "O", "O", "Ga", "Ga", "Ga", "Ga", "O", "O", "O", "O", "O", "O", "O", "O", "Ga", "Ga", "Ga", "Ga", "O", "O", "O", "O", "Ga", "Ga", "Ga", "Ga", "O", "O", "O", "O", "O", "O", "O", "O", "Ga", "Ga", "Ga", "Ga", "O", "O", "O", "O", "Ga", "Ga", "Ga", "Ga", "O", "O", "O", "O", "O", "O", "O", "O", "Ga", "Ga", "Ga", "Ga", "O", "O", "O", "O", "Ga", "Ga", "Ga", "Ga", "O", "O", "O", "O", "O", "O", "O", "O", "Ga", "Ga", "Ga", "Ga", "O", "O", "O", "O", "Ga", "Ga", "Ga", "Ga", "O", "O", "O", "O", "O", "O", "O", "O", "Ga", "Ga", "Ga", "Ga", "O", "O", "O", "O", "Ga", "Ga", "Ga", "Ga", "O", "O", "O", "O", "Cu", "Cu", "Cu", "Cu", "Te", "Te", "Te", "Te", "Te", "Te", "Te", "Te", "Te", "Te", "Te", "Te", "Te", "Cu", "Cu", "Cu", "Cu", "Cu", "Cu", "Cu", "Cu", "Cu", "Cu", "Cu", "Cu", "Cu", "Te", "Te", "Te", "Te", "Te", "Te"], "cartesian_positions_angstrom": [[-3.177, -0.112, -16.955], [-0.109, -5.142, -14.738], [-2.931, -4.989, -14.639], [-3.401, -11.313, -14.659], [-4.559, -8.349, -12.691], [-1.485, -8.771, -12.723], [-6.054, -2.078, -12.767], [-2.86, -2.174, -12.773], [-6.052, -6.08, -12.483], [-4.462, -12.19, -12.551], [-3.066, -6.041, -12.459], [-1.978, -11.582, -12.526], [-1.569, -12.037, -10.717], [-4.578, -12.104, -10.676], [-6.07, -6.054, -10.623], [-3.025, -6.062, -10.609], [-6.054, -2.759, -10.157], [-4.569, -8.878, -10.095], [-1.527, -8.914, -10.075], [-3.007, -2.781, -10.126], [-1.487, -3.767, -9.935], [-4.538, -3.76, -9.967], [-3.062, -9.867, -9.824], [0.003, -9.876, -9.823], [-0.036, -11.805, -9.597], [-1.506, -5.694, -9.528], [-4.552, -5.691, -9.53], [-3.064, -11.798, -9.547], [-0.012, -1.433, -8.859], [-4.557, -7.57, -8.782], [-3.039, -1.446, -8.845], [-1.518, -7.58, -8.792], [-1.523, -11.634, -8.111], [-3.035, -5.49, -8.101], [-6.072, -5.492, -8.101], [-4.554, -11.642, -8.108], [-3.036, -7.383, -7.4], [-6.073, -7.385, -7.4], [-4.563, -1.247, -7.423], [-1.522, -1.249, -7.427], [-4.561, -3.168, -7.136], [-1.522, -3.167, -7.123], [-3.035, -9.302, -7.072], [0.004, -9.302, -7.07], [-0.004, -4.157, -6.805], [-4.554, -10.308, -6.804], [-1.515, -10.306, -6.8], [-3.042, -4.157, -6.803], [-4.556, -7.024, -6.246], [-3.04, -0.926, -6.263], [-1.516, -7.024, -6.247], [-0.004, -0.926, -6.264], [-4.557, -10.766, -5.023], [-3.039, -4.616, -5.028], [-1.519, -10.768, -5.022], [-0.0, -4.616, -5.029], [-4.557, -7.505, -4.484], [-3.038, -1.377, -4.484], [-1.519, -7.505, -4.484], [0.0, -1.377, -4.484], [-4.557, -2.371, -4.196], [-3.038, -8.498, -4.196], [-1.519, -2.371, -4.196], [0.0, -8.498, -4.196], [-4.557, -4.28, -3.866], [-3.038, -10.408, -3.866], [-1.519, -4.28, -3.866], [0.0, -10.408, -3.866], [-4.557, -6.171, -3.178], [-3.038, -0.043, -3.178], [-1.519, -6.171, -3.178], [0.0, -0.043, -3.178], [-4.557, -10.242, -2.462], [-3.038, -4.115, -2.462], [-1.519, -10.242, -2.462], [0.0, -4.115, -2.462], [-4.557, -12.133, -1.775], [-3.038, -6.005, -1.775], [-1.519, -12.133, -1.775], [0.0, -6.005, -1.775], [-4.557, -1.787, -1.445], [-3.038, -7.915, -1.445], [-1.519, -1.787, -1.445], [0.0, -7.915, -1.445], [-4.557, -8.908, -1.156], [-3.038, -2.78, -1.156], [-1.519, -8.908, -1.156], [0.0, -2.78, -1.156], [-4.557, -5.652, -0.616], [-3.038, -11.78, -0.616], [-1.519, -5.652, -0.616], [0.0, -11.78, -0.616], [-4.557, -9.376, 0.616], [-3.038, -3.248, 0.616], [-1.519, -9.376, 0.616], [0.0, -3.248, 0.616], [-4.557, -6.119, 1.156], [-3.038, -12.247, 1.156], [-1.519, -6.119, 1.156], [0.0, -12.247, 1.156], [-4.557, -0.985, 1.445], [-3.038, -7.113, 1.445], [-1.519, -0.985, 1.445], [0.0, -7.113, 1.445], [-4.557, -2.894, 1.775], [-3.038, -9.022, 1.775], [-1.519, -2.894, 1.775], [0.0, -9.022, 1.775], [-4.557, -4.785, 2.462], [-3.038, -10.913, 2.462], [-1.519, -4.785, 2.462], [0.0, -10.913, 2.462], [-4.557, -8.857, 3.178], [-3.038, -2.729, 3.178], [-1.519, -8.857, 3.178], [0.0, -2.729, 3.178], [-4.557, -10.747, 3.866], [-3.038, -4.619, 3.866], [-1.519, -10.747, 3.866], [0.0, -4.619, 3.866], [-4.557, -0.401, 4.196], [-3.038, -6.529, 4.196], [-1.519, -0.401, 4.196], [0.0, -6.529, 4.196], [-4.557, -7.522, 4.484], [-3.038, -1.394, 4.484], [-1.519, -7.522, 4.484], [0.0, -1.394, 4.484], [-4.557, -4.262, 5.024], [-3.038, -10.41, 5.029], [-1.519, -4.262, 5.024], [0.0, -10.414, 5.032], [-4.555, -8.01, 6.245], [-3.039, -1.848, 6.263], [-1.52, -8.01, 6.246], [0.001, -1.848, 6.262], [-3.038, -10.874, 6.803], [-1.519, -4.722, 6.804], [-4.557, -4.722, 6.804], [-0.0, -10.876, 6.808], [0.0, -5.732, 7.07], [-3.038, -5.731, 7.073], [-1.52, -11.868, 7.124], [-4.556, -11.866, 7.133], [-6.075, -7.65, 7.391], [-3.038, -7.65, 7.397], [-4.56, -1.532, 7.423], [-1.518, -1.533, 7.421], [-1.52, -3.39, 8.107], [-4.557, -3.391, 8.109], [-3.038, -9.539, 8.101], [-6.074, -9.534, 8.101], [-4.554, -7.463, 8.787], [-1.519, -7.462, 8.789], [-3.038, -1.34, 8.857], [-6.078, -1.332, 8.856], [-4.557, -9.34, 9.531], [-3.042, -3.219, 9.585], [-1.511, -9.334, 9.535], [-0.004, -3.21, 9.589], [0.002, -5.157, 9.8], [-3.04, -5.161, 9.816], [-4.562, -11.267, 9.941], [-1.513, -11.26, 9.907], [-3.034, -12.245, 10.102], [-4.56, -6.134, 10.067], [-1.516, -6.13, 10.07], [-0.004, -0.011, 10.162], [-6.068, -8.958, 10.624], [-3.036, -8.986, 10.638], [-4.564, -2.949, 10.718], [-1.522, -2.962, 10.714], [-4.484, -3.796, 12.432], [-1.608, -3.8, 12.434], [-3.022, -9.327, 12.438], [-6.02, -8.981, 12.478], [-2.946, -0.204, 12.85], [-0.084, -0.528, 12.751], [-4.576, -6.375, 12.718], [-1.49, -6.368, 12.717], [-3.06, -2.905, 14.305], [-6.088, -9.769, 14.776], [-2.891, -9.69, 14.831], [-7.626, -4.843, 17.662], [-7.609, -0.377, 17.725], [-7.621, -8.74, 18.261], [-4.609, -4.771, 17.592], [-4.581, -0.371, 17.631], [-4.632, -8.7, 18.154], [-3.065, -2.582, 16.864], [-7.733, -6.647, 19.739], [-7.638, -2.604, 19.096], [-7.7, -10.797, 19.794], [-4.488, -6.653, 19.685], [-4.599, -2.591, 19.067], [-4.511, -10.738, 19.733], [-6.076, -4.648, 19.876], [-6.03, -0.53, 19.942], [-6.078, -8.726, 20.581], [-3.119, -4.595, 19.93], [-3.162, -0.555, 19.987], [-3.083, -8.722, 20.632], [-6.125, -6.458, 21.883], [-6.107, -2.61, 21.464], [-6.118, -10.958, 21.994], [-3.081, -6.489, 22.015], [-3.033, -2.593, 21.532], [-3.061, -10.916, 22.1]]}}, {"contact_face": "(001)", "contact_strains_percent": [1.1, -5.5], "area_angstrom2": 74.5, "formula": "Cu21Ga64O96Te25", "electron_barrier_eV": 1.14, "hole_barrier_eV": 3.05, "interface_energy_J_per_m2": 1.49, "rough_electron_barriers_at_the_semiconductors_upper_and_lower_faces_from_the_field_in_its_middle_eV": [1.5, 0.78], "k_mesh": [4, 4, 1], "largest_force_eV_per_angstrom": 0.065, "relaxation_settled": true, "thickest_mixed_layer_angstrom": 0.0, "contact_atoms": 46, "contact_atoms_over_3.6_angstrom_from_the_semiconductors": 31, "structure_from_the_learned_potential": {"lattice_angstrom": [[4.557, 6.128, 0.0], [-7.596, 6.128, 0.0], [-1.287, 0.552, 38.521]], "species": ["Te", "Te", "Cu", "Te", "Te", "Te", "Cu", "Cu", "Te", "O", "O", "O", "O", "Ga", "Ga", "Ga", "O", "Ga", "O", "O", "O", "Ga", "Ga", "Ga", "Ga", "O", "O", "O", "O", "O", "O", "O", "O", "Ga", "Ga", "Ga", "Ga", "O", "O", "O", "O", "Ga", "Ga", "Ga", "Ga", "O", "O", "O", "O", "O", "O", "O", "O", "Ga", "Ga", "Ga", "Ga", "O", "O", "O", "O", "Ga", "Ga", "Ga", "Ga", "O", "O", "O", "O", "O", "O", "O", "O", "Ga", "Ga", "Ga", "Ga", "O", "O", "O", "O", "Ga", "Ga", "Ga", "Ga", "O", "O", "O", "O", "O", "O", "O", "O", "Ga", "Ga", "Ga", "Ga", "O", "O", "O", "O", "Ga", "Ga", "Ga", "Ga", "O", "O", "O", "O", "O", "O", "O", "O", "Ga", "Ga", "Ga", "Ga", "O", "O", "O", "O", "Ga", "Ga", "Ga", "Ga", "O", "O", "O", "O", "O", "O", "O", "O", "Ga", "Ga", "Ga", "Ga", "O", "O", "O", "O", "Ga", "Ga", "Ga", "Ga", "O", "O", "O", "O", "O", "O", "O", "O", "Ga", "Ga", "Ga", "Ga", "O", "O", "O", "O", "Ga", "Ga", "Ga", "Ga", "O", "O", "O", "O", "Cu", "Cu", "Cu", "Cu", "Te", "Te", "Te", "Te", "Te", "Te", "Te", "Cu", "Cu", "Te", "Te", "Te", "Te", "Te", "Te", "Cu", "Cu", "Cu", "Cu", "Cu", "Cu", "Cu", "Cu", "Cu", "Cu", "Cu", "Cu", "Te", "Te", "Te", "Te", "Te", "Te"], "cartesian_positions_angstrom": [[-2.558, 12.352, -14.142], [1.536, 8.034, -13.861], [-5.306, 7.704, -13.094], [-2.875, 7.253, -12.512], [1.552, 3.98, -12.776], [-1.418, 4.018, -12.786], [3.027, 6.412, -12.582], [-0.232, 7.235, -12.334], [-6.159, 4.545, -11.894], [3.073, 6.187, -10.688], [-0.042, 6.22, -10.693], [-6.041, 6.256, -10.744], [-3.046, 6.279, -10.736], [1.523, 3.408, -10.219], [-1.505, 3.358, -10.21], [-3.014, 9.47, -10.031], [-4.552, 8.51, -9.959], [-0.025, 9.446, -10.038], [1.51, 8.489, -10.042], [0.022, 2.37, -9.946], [-1.52, 8.423, -9.731], [1.521, 6.524, -9.624], [-0.029, 0.468, -9.538], [-1.478, 6.514, -9.488], [-4.559, 6.603, -9.492], [1.517, 4.67, -8.854], [-3.018, 10.832, -8.777], [-1.556, 4.65, -8.868], [-4.549, 4.705, -8.822], [-6.07, 6.773, -8.149], [3.026, 6.758, -8.136], [0.012, 6.718, -8.098], [-3.049, 6.739, -8.127], [0.014, 4.842, -7.417], [3.039, 4.874, -7.413], [-6.085, 4.87, -7.377], [-3.043, 4.84, -7.402], [-4.543, 9.07, -7.156], [-3.058, 2.923, -7.167], [-1.515, 9.076, -7.083], [-0.007, 2.936, -7.144], [-1.528, 1.948, -6.81], [-6.073, 8.098, -6.808], [-0.006, 8.053, -6.791], [-3.034, 8.074, -6.794], [-3.042, 11.375, -6.253], [-4.557, 5.229, -6.264], [1.525, 5.198, -6.27], [-1.521, 5.192, -6.28], [0.002, 7.597, -5.028], [-1.524, 1.493, -5.042], [-3.038, 7.601, -5.034], [-6.076, 7.621, -5.045], [-3.038, 10.878, -4.484], [-4.557, 4.751, -4.484], [1.519, 4.751, -4.484], [-1.519, 4.751, -4.484], [0.0, 3.757, -4.196], [-4.557, 9.885, -4.196], [-3.038, 3.757, -4.196], [-1.519, 9.885, -4.196], [0.0, 1.848, -3.866], [-4.557, 7.976, -3.866], [1.519, 7.976, -3.866], [-1.519, 7.976, -3.866], [-3.038, 12.213, -3.178], [-4.557, 6.085, -3.178], [1.519, 6.085, -3.178], [-1.519, 6.085, -3.178], [0.0, 8.141, -2.462], [-1.519, 2.013, -2.462], [-3.038, 8.141, -2.462], [-6.076, 8.141, -2.462], [0.0, 6.251, -1.775], [3.038, 6.251, -1.775], [-3.038, 6.251, -1.775], [-6.076, 6.251, -1.775], [0.0, 4.341, -1.445], [3.038, 4.341, -1.445], [-3.038, 4.341, -1.445], [-1.519, 10.469, -1.445], [0.0, 9.476, -1.156], [-1.519, 3.348, -1.156], [-3.038, 9.476, -1.156], [1.519, 3.348, -1.156], [0.0, 0.476, -0.616], [-4.557, 6.604, -0.616], [1.519, 6.604, -0.616], [-1.519, 6.604, -0.616], [0.0, 9.008, 0.616], [-1.519, 2.88, 0.616], [-3.038, 9.008, 0.616], [1.519, 2.88, 0.616], [0.0, 0.008, 1.156], [-4.557, 6.136, 1.156], [1.519, 6.136, 1.156], [-1.519, 6.136, 1.156], [0.0, 5.143, 1.445], [3.038, 5.143, 1.445], [-3.038, 5.143, 1.445], [-6.076, 5.143, 1.445], [0.0, 3.233, 1.775], [-4.557, 9.361, 1.775], [-3.038, 3.233, 1.775], [-1.519, 9.361, 1.775], [0.0, 1.343, 2.462], [-4.557, 7.471, 2.462], [1.519, 7.471, 2.462], [-1.519, 7.471, 2.462], [0.0, 9.527, 3.178], [-1.519, 3.399, 3.178], [-3.038, 9.527, 3.178], [1.519, 3.399, 3.178], [0.0, 7.636, 3.866], [-1.519, 1.509, 3.866], [-3.038, 7.636, 3.866], [-6.076, 7.636, 3.866], [0.0, 5.727, 4.196], [3.038, 5.727, 4.196], [-3.038, 5.727, 4.196], [-6.076, 5.727, 4.196], [-4.557, 4.734, 4.484], [-1.519, 4.734, 4.484], [-3.038, 10.861, 4.484], [1.519, 4.734, 4.484], [0.002, 1.869, 5.036], [-4.556, 8.0, 5.021], [1.518, 8.004, 5.035], [-1.519, 8.006, 5.021], [-4.551, 4.272, 6.266], [-1.517, 4.27, 6.269], [-3.041, 10.399, 6.255], [1.511, 4.274, 6.262], [-1.518, 7.545, 6.787], [-4.552, 7.532, 6.785], [1.517, 7.547, 6.811], [0.002, 1.4, 6.807], [-0.004, 6.554, 7.124], [-3.03, 6.543, 7.124], [3.032, 6.548, 7.123], [-6.068, 6.544, 7.129], [3.032, 4.63, 7.404], [-1.521, 10.753, 7.402], [0.001, 4.634, 7.415], [-3.033, 4.624, 7.416], [-1.523, 8.871, 8.091], [-4.571, 8.867, 8.074], [-3.028, 2.741, 8.142], [-0.005, 2.729, 8.129], [1.481, 4.811, 8.822], [-3.038, 10.956, 8.784], [-4.529, 4.805, 8.834], [-1.505, 4.807, 8.845], [-3.04, 9.064, 9.48], [1.495, 2.903, 9.531], [0.035, 9.062, 9.574], [-1.493, 2.897, 9.57], [-3.068, 7.145, 9.919], [0.014, 7.143, 9.933], [3.031, 7.087, 9.945], [-6.107, 7.093, 9.986], [1.507, 6.098, 10.152], [-1.529, 6.185, 10.067], [-4.573, 6.129, 10.119], [-3.061, 12.18, 10.176], [-4.559, 9.437, 10.554], [-1.524, 9.424, 10.596], [-2.994, 3.263, 10.726], [0.012, 3.183, 10.736], [-1.707, 9.254, 12.44], [-4.656, 9.337, 12.413], [2.198, 9.064, 12.458], [0.299, 2.48, 12.512], [-1.566, 5.522, 12.67], [-4.556, 5.346, 12.696], [1.442, 5.467, 12.745], [4.432, 5.358, 12.739], [-1.243, 2.538, 14.653], [-5.4, 7.703, 14.033], [-1.389, 7.811, 14.373], [1.112, 7.604, 14.183], [1.217, 5.486, 17.915], [-3.556, 1.981, 17.688], [-1.324, 5.011, 17.654], [-6.047, 3.951, 17.678], [-3.729, 7.059, 17.677], [-8.401, 5.994, 17.752], [-6.214, 8.985, 17.765], [-2.328, 3.415, 19.442], [-0.167, 6.638, 19.561], [-4.89, 5.508, 19.362], [-2.6, 8.568, 19.428], [-7.447, 7.587, 19.605], [-5.056, 10.515, 19.648], [-4.782, 3.005, 19.924], [-2.511, 6.014, 19.863], [-7.251, 4.977, 19.965], [-4.966, 8.009, 19.927], [-2.248, 0.866, 19.937], [0.039, 4.036, 19.884], [-3.62, 4.531, 21.611], [-1.408, 7.572, 21.658], [-5.995, 6.429, 21.65], [-3.813, 9.527, 21.704], [-1.136, 2.456, 21.683], [1.126, 5.506, 21.674]]}, "structure_relaxed_in_r2scan": {"lattice_angstrom": [[4.557, 6.128, 0.0], [-7.596, 6.128, 0.0], [-1.424, 0.454, 38.766]], "species": ["Te", "Te", "Cu", "Te", "Te", "Te", "Cu", "Cu", "Te", "O", "O", "O", "O", "Ga", "Ga", "Ga", "O", "Ga", "O", "O", "O", "Ga", "Ga", "Ga", "Ga", "O", "O", "O", "O", "O", "O", "O", "O", "Ga", "Ga", "Ga", "Ga", "O", "O", "O", "O", "Ga", "Ga", "Ga", "Ga", "O", "O", "O", "O", "O", "O", "O", "O", "Ga", "Ga", "Ga", "Ga", "O", "O", "O", "O", "Ga", "Ga", "Ga", "Ga", "O", "O", "O", "O", "O", "O", "O", "O", "Ga", "Ga", "Ga", "Ga", "O", "O", "O", "O", "Ga", "Ga", "Ga", "Ga", "O", "O", "O", "O", "O", "O", "O", "O", "Ga", "Ga", "Ga", "Ga", "O", "O", "O", "O", "Ga", "Ga", "Ga", "Ga", "O", "O", "O", "O", "O", "O", "O", "O", "Ga", "Ga", "Ga", "Ga", "O", "O", "O", "O", "Ga", "Ga", "Ga", "Ga", "O", "O", "O", "O", "O", "O", "O", "O", "Ga", "Ga", "Ga", "Ga", "O", "O", "O", "O", "Ga", "Ga", "Ga", "Ga", "O", "O", "O", "O", "O", "O", "O", "O", "Ga", "Ga", "Ga", "Ga", "O", "O", "O", "O", "Ga", "Ga", "Ga", "Ga", "O", "O", "O", "O", "Cu", "Cu", "Cu", "Cu", "Te", "Te", "Te", "Te", "Te", "Te", "Te", "Cu", "Cu", "Te", "Te", "Te", "Te", "Te", "Te", "Cu", "Cu", "Cu", "Cu", "Cu", "Cu", "Cu", "Cu", "Cu", "Cu", "Cu", "Cu", "Te", "Te", "Te", "Te", "Te", "Te"], "cartesian_positions_angstrom": [[-2.596, 12.351, -14.263], [1.449, 8.074, -13.816], [-5.446, 7.677, -13.124], [-2.87, 7.183, -12.535], [1.655, 4.006, -12.776], [-1.481, 3.975, -12.817], [3.073, 6.369, -12.636], [-0.303, 7.196, -12.307], [-6.106, 4.54, -11.89], [3.067, 6.251, -10.69], [-0.037, 6.237, -10.66], [-6.044, 6.254, -10.75], [-3.049, 6.288, -10.709], [1.541, 3.425, -10.239], [-1.511, 3.364, -10.227], [-2.991, 9.48, -10.036], [-4.54, 8.52, -9.926], [-0.044, 9.458, -10.039], [1.506, 8.512, -9.964], [0.032, 2.393, -9.943], [-1.523, 8.415, -9.668], [1.528, 6.551, -9.624], [-0.036, 0.49, -9.552], [-1.478, 6.524, -9.468], [-4.555, 6.615, -9.487], [1.528, 4.682, -8.845], [-3.023, 10.844, -8.771], [-1.55, 4.654, -8.855], [-4.549, 4.715, -8.795], [-6.075, 6.787, -8.154], [3.035, 6.771, -8.122], [0.013, 6.723, -8.074], [-3.052, 6.741, -8.104], [0.017, 4.853, -7.427], [3.04, 4.888, -7.426], [-6.083, 4.887, -7.389], [-3.044, 4.851, -7.405], [-4.544, 9.085, -7.124], [-3.054, 2.941, -7.12], [-1.514, 9.095, -7.051], [-0.005, 2.951, -7.123], [-1.526, 1.961, -6.81], [-6.072, 8.109, -6.815], [-0.006, 8.067, -6.791], [-3.032, 8.089, -6.796], [-3.04, 11.377, -6.248], [-4.56, 5.237, -6.252], [1.529, 5.196, -6.263], [-1.52, 5.19, -6.27], [0.001, 7.613, -5.019], [-1.522, 1.507, -5.033], [-3.038, 7.618, -5.028], [-6.075, 7.638, -5.041], [-3.038, 10.878, -4.484], [-4.557, 4.751, -4.484], [1.519, 4.751, -4.484], [-1.519, 4.751, -4.484], [0.0, 3.757, -4.196], [-4.557, 9.885, -4.196], [-3.038, 3.757, -4.196], [-1.519, 9.885, -4.196], [0.0, 1.848, -3.866], [-4.557, 7.976, -3.866], [1.519, 7.976, -3.866], [-1.519, 7.976, -3.866], [-3.038, 12.213, -3.178], [-4.557, 6.085, -3.178], [1.519, 6.085, -3.178], [-1.519, 6.085, -3.178], [0.0, 8.141, -2.462], [-1.519, 2.013, -2.462], [-3.038, 8.141, -2.462], [-6.076, 8.141, -2.462], [0.0, 6.251, -1.775], [3.038, 6.251, -1.775], [-3.038, 6.251, -1.775], [-6.076, 6.251, -1.775], [0.0, 4.341, -1.445], [3.038, 4.341, -1.445], [-3.038, 4.341, -1.445], [-1.519, 10.469, -1.445], [0.0, 9.476, -1.156], [-1.519, 3.348, -1.156], [-3.038, 9.476, -1.156], [1.519, 3.348, -1.156], [0.0, 0.476, -0.616], [-4.557, 6.604, -0.616], [1.519, 6.604, -0.616], [-1.519, 6.604, -0.616], [0.0, 9.008, 0.616], [-1.519, 2.88, 0.616], [-3.038, 9.008, 0.616], [1.519, 2.88, 0.616], [0.0, 0.008, 1.156], [-4.557, 6.136, 1.156], [1.519, 6.136, 1.156], [-1.519, 6.136, 1.156], [0.0, 5.143, 1.445], [3.038, 5.143, 1.445], [-3.038, 5.143, 1.445], [-6.076, 5.143, 1.445], [0.0, 3.233, 1.775], [-4.557, 9.361, 1.775], [-3.038, 3.233, 1.775], [-1.519, 9.361, 1.775], [0.0, 1.343, 2.462], [-4.557, 7.471, 2.462], [1.519, 7.471, 2.462], [-1.519, 7.471, 2.462], [0.0, 9.527, 3.178], [-1.519, 3.399, 3.178], [-3.038, 9.527, 3.178], [1.519, 3.399, 3.178], [0.0, 7.636, 3.866], [-1.519, 1.509, 3.866], [-3.038, 7.636, 3.866], [-6.076, 7.636, 3.866], [0.0, 5.727, 4.196], [3.038, 5.727, 4.196], [-3.038, 5.727, 4.196], [-6.076, 5.727, 4.196], [-4.557, 4.734, 4.484], [-1.519, 4.734, 4.484], [-3.038, 10.861, 4.484], [1.519, 4.734, 4.484], [0.001, 1.851, 5.026], [-4.557, 7.981, 5.014], [1.518, 7.984, 5.026], [-1.52, 7.984, 5.016], [-4.553, 4.263, 6.255], [-1.516, 4.261, 6.257], [-3.039, 10.392, 6.246], [1.512, 4.267, 6.252], [-1.521, 7.521, 6.79], [-4.555, 7.51, 6.786], [1.516, 7.527, 6.808], [0.0, 1.38, 6.804], [-0.003, 6.533, 7.098], [-3.035, 6.519, 7.094], [3.031, 6.527, 7.096], [-6.072, 6.52, 7.099], [3.034, 4.608, 7.41], [-1.521, 10.732, 7.412], [0.001, 4.616, 7.419], [-3.033, 4.604, 7.42], [-1.524, 8.85, 8.081], [-4.568, 8.849, 8.061], [-3.032, 2.724, 8.123], [-0.004, 2.713, 8.11], [1.491, 4.794, 8.808], [-3.043, 10.939, 8.782], [-4.536, 4.791, 8.817], [-1.504, 4.797, 8.823], [-3.04, 9.038, 9.488], [1.502, 2.885, 9.531], [0.021, 9.04, 9.571], [-1.49, 2.882, 9.545], [-3.064, 7.113, 9.89], [0.005, 7.121, 9.917], [3.022, 7.078, 9.918], [-6.104, 7.075, 9.937], [1.503, 6.087, 10.146], [-1.531, 6.148, 10.097], [-4.574, 6.112, 10.121], [-3.064, 12.187, 10.169], [-4.558, 9.382, 10.553], [-1.527, 9.393, 10.595], [-2.997, 3.257, 10.682], [0.008, 3.17, 10.706], [-1.743, 9.323, 12.464], [-4.53, 9.324, 12.441], [2.202, 9.115, 12.405], [0.408, 2.634, 12.536], [-1.598, 5.52, 12.702], [-4.594, 5.325, 12.709], [1.433, 5.385, 12.72], [4.415, 5.392, 12.747], [-1.248, 2.552, 14.591], [-5.367, 7.715, 14.043], [-1.302, 7.857, 14.356], [1.166, 7.562, 14.033], [1.208, 5.547, 17.929], [-3.516, 2.044, 17.813], [-1.348, 5.046, 17.747], [-6.017, 3.981, 17.772], [-3.739, 7.066, 17.756], [-8.401, 6.025, 17.822], [-6.239, 9.028, 17.819], [-2.313, 3.45, 19.625], [-0.189, 6.706, 19.622], [-4.88, 5.536, 19.486], [-2.583, 8.574, 19.523], [-7.476, 7.629, 19.675], [-5.007, 10.552, 19.65], [-4.785, 3.04, 20.054], [-2.51, 6.022, 19.972], [-7.22, 4.995, 20.053], [-4.969, 8.041, 19.986], [-2.278, 0.958, 20.086], [0.065, 4.096, 19.9], [-3.634, 4.559, 21.757], [-1.422, 7.579, 21.753], [-6.02, 6.504, 21.747], [-3.863, 9.586, 21.775], [-1.033, 2.514, 21.82], [1.132, 5.51, 21.732]]}}, {"contact_face": "(001)", "contact_strains_percent": [-1.2, -3.2], "area_angstrom2": 74.5, "formula": "Cu17Ga64O96Te25", "electron_barrier_eV": 0.99, "hole_barrier_eV": 3.2, "interface_energy_J_per_m2": 1.61, "rough_electron_barriers_at_the_semiconductors_upper_and_lower_faces_from_the_field_in_its_middle_eV": [1.36, 0.62], "k_mesh": [4, 2, 1], "largest_force_eV_per_angstrom": 0.085, "relaxation_settled": true, "thickest_mixed_layer_angstrom": 0.0, "contact_atoms": 42, "contact_atoms_over_3.6_angstrom_from_the_semiconductors": 31, "structure_from_the_learned_potential": {"lattice_angstrom": [[-1.519, 6.128, 0.0], [-12.153, 0.0, 0.0], [-1.718, -3.066, 38.945]], "species": ["Cu", "Te", "Te", "Te", "Te", "Te", "Cu", "Te", "Te", "O", "O", "O", "O", "O", "Ga", "O", "Ga", "Ga", "Ga", "O", "O", "Ga", "Ga", "Ga", "Ga", "O", "O", "O", "O", "O", "O", "O", "O", "Ga", "Ga", "Ga", "Ga", "O", "O", "O", "O", "Ga", "Ga", "Ga", "Ga", "O", "O", "O", "O", "O", "O", "O", "O", "Ga", "Ga", "Ga", "Ga", "O", "O", "O", "O", "Ga", "Ga", "Ga", "Ga", "O", "O", "O", "O", "O", "O", "O", "O", "Ga", "Ga", "Ga", "Ga", "O", "O", "O", "O", "Ga", "Ga", "Ga", "Ga", "O", "O", "O", "O", "O", "O", "O", "O", "Ga", "Ga", "Ga", "Ga", "O", "O", "O", "O", "Ga", "Ga", "Ga", "Ga", "O", "O", "O", "O", "O", "O", "O", "O", "Ga", "Ga", "Ga", "Ga", "O", "O", "O", "O", "Ga", "Ga", "Ga", "Ga", "O", "O", "O", "O", "O", "O", "O", "O", "Ga", "Ga", "Ga", "Ga", "O", "O", "O", "O", "Ga", "Ga", "Ga", "Ga", "O", "O", "O", "O", "O", "O", "O", "O", "Ga", "Ga", "Ga", "Ga", "Ga", "O", "O", "O", "Ga", "Ga", "O", "Ga", "O", "O", "O", "O", "Te", "Cu", "Cu", "Te", "Te", "Te", "Te", "Te", "Cu", "Te", "Te", "Te", "Te", "Te", "Te", "Cu", "Cu", "Cu", "Cu", "Cu", "Cu", "Cu", "Cu", "Cu", "Cu", "Cu", "Cu", "Te", "Te", "Te", "Te", "Te", "Te"], "cartesian_positions_angstrom": [[-1.276, 3.076, -15.099], [-3.185, 4.757, -14.632], [-9.015, 2.565, -13.617], [-11.823, 1.913, -13.521], [-3.19, 2.08, -13.724], [-7.555, 0.462, -12.736], [-1.427, -0.064, -12.551], [-12.126, 4.579, -12.002], [-6.028, 4.706, -11.956], [-1.531, 0.033, -10.673], [-4.556, 0.153, -10.709], [-10.631, 0.134, -10.681], [-7.624, 0.091, -10.719], [-9.106, 2.417, -10.093], [-1.457, 3.361, -10.148], [-3.029, 2.414, -10.1], [-10.687, 3.353, -10.128], [-7.543, 3.373, -10.162], [-4.586, 3.367, -10.133], [-12.154, 2.281, -9.761], [-6.072, 2.287, -9.844], [-9.151, 0.463, -9.511], [-6.086, 0.435, -9.474], [-12.178, 0.391, -9.549], [-2.988, 0.46, -9.534], [-1.514, 4.665, -8.806], [-10.619, 4.677, -8.819], [-7.606, 4.692, -8.838], [-4.576, 4.674, -8.812], [-4.533, 0.63, -8.145], [-10.607, 0.615, -8.11], [-1.547, 0.613, -8.111], [-7.618, 0.625, -8.152], [-12.153, 4.853, -7.397], [-9.128, 4.838, -7.413], [-6.066, 4.85, -7.404], [-3.04, 4.85, -7.407], [-9.116, 2.92, -7.178], [-3.038, 2.926, -7.173], [-12.152, 2.945, -7.082], [-6.08, 2.932, -7.121], [-10.638, 1.943, -6.795], [-4.555, 1.948, -6.802], [-7.6, 1.945, -6.801], [-1.518, 1.947, -6.797], [-1.524, 5.224, -6.263], [-10.626, 5.216, -6.264], [-7.6, 5.215, -6.279], [-4.558, 5.21, -6.263], [-10.63, 1.48, -5.032], [-7.597, 1.481, -5.039], [-4.557, 1.48, -5.04], [-1.524, 1.48, -5.033], [-1.519, 4.751, -4.484], [-10.634, 4.751, -4.484], [-7.596, 4.751, -4.484], [-4.557, 4.751, -4.484], [-12.153, 3.757, -4.196], [-9.115, 3.757, -4.196], [-6.076, 3.757, -4.196], [-3.038, 3.757, -4.196], [-12.153, 1.848, -3.866], [-9.115, 1.848, -3.866], [-6.076, 1.848, -3.866], [-3.038, 1.848, -3.866], [-1.519, 6.085, -3.178], [-10.634, 6.085, -3.178], [-7.596, 6.085, -3.178], [-4.557, 6.085, -3.178], [-10.634, 2.013, -2.462], [-7.596, 2.013, -2.462], [-4.557, 2.013, -2.462], [-1.519, 2.013, -2.462], [-10.634, 0.123, -1.775], [-7.596, 0.123, -1.775], [-4.557, 0.123, -1.775], [-1.519, 0.123, -1.775], [-12.153, 4.341, -1.445], [-9.115, 4.341, -1.445], [-6.076, 4.341, -1.445], [-3.038, 4.341, -1.445], [-10.634, 3.348, -1.156], [-7.596, 3.348, -1.156], [-4.557, 3.348, -1.156], [-1.519, 3.348, -1.156], [-12.153, 0.476, -0.616], [-9.115, 0.476, -0.616], [-6.076, 0.476, -0.616], [-3.038, 0.476, -0.616], [-10.634, 2.88, 0.616], [-7.596, 2.88, 0.616], [-4.557, 2.88, 0.616], [-1.519, 2.88, 0.616], [-12.153, 0.008, 1.156], [-9.115, 0.008, 1.156], [-6.076, 0.008, 1.156], [-3.038, 0.008, 1.156], [-12.153, 5.143, 1.445], [-9.115, 5.143, 1.445], [-6.076, 5.143, 1.445], [-3.038, 5.143, 1.445], [-12.153, 3.233, 1.775], [-9.115, 3.233, 1.775], [-6.076, 3.233, 1.775], [-3.038, 3.233, 1.775], [-12.153, 1.343, 2.462], [-9.115, 1.343, 2.462], [-6.076, 1.343, 2.462], [-3.038, 1.343, 2.462], [-10.634, 3.399, 3.178], [-7.596, 3.399, 3.178], [-4.557, 3.399, 3.178], [-1.519, 3.399, 3.178], [-10.634, 1.509, 3.866], [-7.596, 1.509, 3.866], [-4.557, 1.509, 3.866], [-1.519, 1.509, 3.866], [-12.153, 5.727, 4.196], [-9.115, 5.727, 4.196], [-6.076, 5.727, 4.196], [-3.038, 5.727, 4.196], [-10.634, 4.734, 4.484], [-7.596, 4.734, 4.484], [-4.557, 4.734, 4.484], [-1.519, 4.734, 4.484], [-12.151, 1.88, 5.035], [-9.101, 1.87, 5.058], [-6.08, 1.882, 5.027], [-3.047, 1.86, 5.043], [-10.636, 4.279, 6.279], [-7.592, 4.283, 6.27], [-4.553, 4.274, 6.271], [-1.529, 4.266, 6.258], [-6.077, 1.424, 6.771], [-12.15, 1.421, 6.801], [-3.038, 1.408, 6.81], [-9.111, 1.417, 6.832], [-10.628, 0.423, 7.106], [-1.516, 0.436, 7.156], [-4.574, 0.435, 7.182], [-7.581, 0.44, 7.231], [-9.126, 4.625, 7.395], [-12.179, 4.636, 7.412], [-6.054, 4.628, 7.4], [-3.026, 4.646, 7.425], [-3.046, 2.734, 8.124], [-12.172, 2.748, 8.121], [-9.077, 2.759, 8.166], [-6.092, 2.703, 8.133], [-7.597, 4.822, 8.793], [-1.514, 4.837, 8.788], [-10.614, 4.827, 8.863], [-4.577, 4.837, 8.819], [-1.52, 2.905, 9.561], [-10.655, 2.975, 9.561], [-4.506, 2.954, 9.538], [-6.103, 0.199, 9.764], [-7.595, 2.955, 9.546], [-10.624, 1.101, 9.805], [-1.532, 0.952, 10.099], [-4.538, 0.994, 10.08], [-12.117, 0.026, 10.11], [-10.745, 6.102, 10.224], [-7.662, 0.977, 10.185], [-4.554, 6.014, 10.275], [-3.015, 3.351, 10.625], [-12.162, 3.261, 10.689], [-6.055, 3.297, 10.601], [-9.07, 3.386, 10.75], [-12.377, 4.926, 12.075], [-3.044, 2.977, 12.481], [-6.087, 2.747, 12.392], [-4.728, 5.126, 12.774], [-8.658, 3.018, 12.77], [-11.447, 1.394, 13.61], [-2.106, 1.351, 14.053], [-6.518, 1.271, 14.275], [-7.333, 5.2, 13.201], [-12.369, -0.636, 17.378], [-13.116, 2.409, 17.419], [-4.742, 1.352, 17.364], [-8.59, 0.32, 17.348], [-5.516, 4.427, 17.332], [-9.341, 3.379, 17.323], [-10.455, -0.174, 19.061], [-11.216, 2.922, 19.075], [-2.883, 1.966, 19.075], [-6.658, 0.842, 19.016], [-3.611, 4.86, 19.035], [-7.438, 3.929, 18.998], [-12.723, 0.821, 19.621], [-13.491, 3.96, 19.63], [-5.173, 2.932, 19.599], [-8.946, 1.88, 19.543], [-4.364, -0.197, 19.583], [-9.698, 4.942, 19.557], [-10.809, 1.371, 21.281], [-11.571, 4.434, 21.285], [-3.254, 3.411, 21.298], [-7.078, 2.384, 21.236], [-2.487, 0.35, 21.291], [-6.296, -0.676, 21.241]]}, "structure_relaxed_in_r2scan": {"lattice_angstrom": [[-1.519, 6.128, 0.0], [-12.153, 0.0, 0.0], [-1.507, -3.078, 39.265]], "species": ["Cu", "Te", "Te", "Te", "Te", "Te", "Cu", "Te", "Te", "O", "O", "O", "O", "O", "Ga", "O", "Ga", "Ga", "Ga", "O", "O", "Ga", "Ga", "Ga", "Ga", "O", "O", "O", "O", "O", "O", "O", "O", "Ga", "Ga", "Ga", "Ga", "O", "O", "O", "O", "Ga", "Ga", "Ga", "Ga", "O", "O", "O", "O", "O", "O", "O", "O", "Ga", "Ga", "Ga", "Ga", "O", "O", "O", "O", "Ga", "Ga", "Ga", "Ga", "O", "O", "O", "O", "O", "O", "O", "O", "Ga", "Ga", "Ga", "Ga", "O", "O", "O", "O", "Ga", "Ga", "Ga", "Ga", "O", "O", "O", "O", "O", "O", "O", "O", "Ga", "Ga", "Ga", "Ga", "O", "O", "O", "O", "Ga", "Ga", "Ga", "Ga", "O", "O", "O", "O", "O", "O", "O", "O", "Ga", "Ga", "Ga", "Ga", "O", "O", "O", "O", "Ga", "Ga", "Ga", "Ga", "O", "O", "O", "O", "O", "O", "O", "O", "Ga", "Ga", "Ga", "Ga", "O", "O", "O", "O", "Ga", "Ga", "Ga", "Ga", "O", "O", "O", "O", "O", "O", "O", "O", "Ga", "Ga", "Ga", "Ga", "Ga", "O", "O", "O", "Ga", "Ga", "O", "Ga", "O", "O", "O", "O", "Te", "Cu", "Cu", "Te", "Te", "Te", "Te", "Te", "Cu", "Te", "Te", "Te", "Te", "Te", "Te", "Cu", "Cu", "Cu", "Cu", "Cu", "Cu", "Cu", "Cu", "Cu", "Cu", "Cu", "Cu", "Te", "Te", "Te", "Te", "Te", "Te"], "cartesian_positions_angstrom": [[-1.351, 3.207, -15.143], [-3.313, 4.739, -14.518], [-8.868, 2.597, -13.466], [-11.857, 1.988, -13.617], [-3.082, 1.791, -13.924], [-7.554, 0.35, -12.741], [-1.505, 0.236, -12.596], [-12.138, 4.546, -12.05], [-6.037, 4.738, -11.928], [-1.528, 0.028, -10.661], [-4.545, 0.153, -10.683], [-10.624, 0.129, -10.662], [-7.613, 0.109, -10.723], [-9.111, 2.427, -10.011], [-1.453, 3.378, -10.164], [-3.028, 2.426, -10.078], [-10.696, 3.365, -10.15], [-7.549, 3.382, -10.172], [-4.586, 3.384, -10.138], [-12.159, 2.29, -9.744], [-6.07, 2.29, -9.859], [-9.158, 0.474, -9.516], [-6.084, 0.45, -9.464], [-12.171, 0.401, -9.573], [-2.969, 0.481, -9.531], [-1.514, 4.671, -8.792], [-10.615, 4.684, -8.807], [-7.602, 4.699, -8.821], [-4.572, 4.677, -8.792], [-4.535, 0.642, -8.136], [-10.603, 0.62, -8.092], [-1.55, 0.624, -8.095], [-7.614, 0.633, -8.143], [-12.152, 4.868, -7.408], [-9.128, 4.847, -7.423], [-6.065, 4.863, -7.413], [-3.037, 4.866, -7.415], [-9.114, 2.936, -7.129], [-3.037, 2.943, -7.141], [-12.149, 2.961, -7.057], [-6.082, 2.942, -7.108], [-10.638, 1.954, -6.797], [-4.554, 1.964, -6.804], [-7.599, 1.953, -6.803], [-1.514, 1.964, -6.8], [-1.524, 5.227, -6.254], [-10.624, 5.217, -6.255], [-7.597, 5.216, -6.27], [-4.56, 5.21, -6.253], [-10.63, 1.493, -5.024], [-7.595, 1.494, -5.032], [-4.557, 1.497, -5.034], [-1.523, 1.498, -5.027], [-1.519, 4.751, -4.484], [-10.634, 4.751, -4.484], [-7.596, 4.751, -4.484], [-4.557, 4.751, -4.484], [-12.153, 3.757, -4.196], [-9.115, 3.757, -4.196], [-6.076, 3.757, -4.196], [-3.038, 3.757, -4.196], [-12.153, 1.848, -3.866], [-9.115, 1.848, -3.866], [-6.076, 1.848, -3.866], [-3.038, 1.848, -3.866], [-1.519, 6.085, -3.178], [-10.634, 6.085, -3.178], [-7.596, 6.085, -3.178], [-4.557, 6.085, -3.178], [-10.634, 2.013, -2.462], [-7.596, 2.013, -2.462], [-4.557, 2.013, -2.462], [-1.519, 2.013, -2.462], [-10.634, 0.123, -1.775], [-7.596, 0.123, -1.775], [-4.557, 0.123, -1.775], [-1.519, 0.123, -1.775], [-12.153, 4.341, -1.445], [-9.115, 4.341, -1.445], [-6.076, 4.341, -1.445], [-3.038, 4.341, -1.445], [-10.634, 3.348, -1.156], [-7.596, 3.348, -1.156], [-4.557, 3.348, -1.156], [-1.519, 3.348, -1.156], [-12.153, 0.476, -0.616], [-9.115, 0.476, -0.616], [-6.076, 0.476, -0.616], [-3.038, 0.476, -0.616], [-10.634, 2.88, 0.616], [-7.596, 2.88, 0.616], [-4.557, 2.88, 0.616], [-1.519, 2.88, 0.616], [-12.153, 0.008, 1.156], [-9.115, 0.008, 1.156], [-6.076, 0.008, 1.156], [-3.038, 0.008, 1.156], [-12.153, 5.143, 1.445], [-9.115, 5.143, 1.445], [-6.076, 5.143, 1.445], [-3.038, 5.143, 1.445], [-12.153, 3.233, 1.775], [-9.115, 3.233, 1.775], [-6.076, 3.233, 1.775], [-3.038, 3.233, 1.775], [-12.153, 1.343, 2.462], [-9.115, 1.343, 2.462], [-6.076, 1.343, 2.462], [-3.038, 1.343, 2.462], [-10.634, 3.399, 3.178], [-7.596, 3.399, 3.178], [-4.557, 3.399, 3.178], [-1.519, 3.399, 3.178], [-10.634, 1.509, 3.866], [-7.596, 1.509, 3.866], [-4.557, 1.509, 3.866], [-1.519, 1.509, 3.866], [-12.153, 5.727, 4.196], [-9.115, 5.727, 4.196], [-6.076, 5.727, 4.196], [-3.038, 5.727, 4.196], [-10.634, 4.734, 4.484], [-7.596, 4.734, 4.484], [-4.557, 4.734, 4.484], [-1.519, 4.734, 4.484], [-12.157, 1.859, 5.02], [-9.104, 1.838, 5.038], [-6.079, 1.858, 5.01], [-3.047, 1.844, 5.022], [-10.65, 4.252, 6.25], [-7.596, 4.254, 6.243], [-4.559, 4.266, 6.252], [-1.534, 4.258, 6.244], [-6.08, 1.399, 6.771], [-12.158, 1.417, 6.81], [-3.05, 1.379, 6.799], [-9.114, 1.396, 6.836], [-10.643, 0.407, 7.06], [-1.524, 0.412, 7.106], [-4.576, 0.392, 7.118], [-7.584, 0.401, 7.179], [-9.14, 4.575, 7.394], [-12.185, 4.619, 7.429], [-6.074, 4.582, 7.411], [-3.04, 4.627, 7.425], [-3.063, 2.708, 8.092], [-12.213, 2.731, 8.124], [-9.079, 2.741, 8.12], [-6.056, 2.681, 8.104], [-7.601, 4.811, 8.756], [-1.56, 4.818, 8.777], [-10.7, 4.837, 8.788], [-4.588, 4.812, 8.804], [-1.564, 2.863, 9.522], [-10.634, 2.983, 9.646], [-4.578, 2.902, 9.5], [-6.184, 0.161, 9.764], [-7.737, 2.999, 9.711], [-10.665, 1.086, 9.809], [-1.568, 0.92, 10.054], [-4.598, 0.934, 10.06], [-12.142, 0.002, 10.12], [-10.784, 6.062, 10.209], [-7.722, 0.96, 10.182], [-4.596, 5.992, 10.261], [-3.076, 3.242, 10.594], [-12.234, 3.253, 10.674], [-6.099, 3.264, 10.602], [-9.192, 3.508, 10.695], [-12.388, 4.851, 12.052], [-3.043, 2.912, 12.45], [-5.981, 2.642, 12.365], [-4.547, 5.03, 12.786], [-8.26, 2.533, 13.749], [-11.443, 1.333, 13.753], [-2.114, 1.358, 14.084], [-5.952, 0.944, 14.145], [-7.085, 4.724, 13.405], [-12.349, -0.568, 17.56], [-12.997, 2.461, 17.631], [-4.619, 1.445, 17.632], [-8.501, 0.435, 17.53], [-5.51, 4.521, 17.559], [-9.281, 3.484, 17.552], [-10.399, -0.097, 19.22], [-11.132, 3.003, 19.31], [-2.769, 2.045, 19.307], [-6.595, 0.941, 19.237], [-3.578, 4.92, 19.238], [-7.38, 3.982, 19.248], [-12.668, 0.878, 19.837], [-13.428, 4.052, 19.819], [-5.087, 2.95, 19.844], [-8.874, 1.914, 19.785], [-4.312, -0.062, 19.844], [-9.643, 5.068, 19.774], [-10.768, 1.444, 21.515], [-11.521, 4.514, 21.506], [-3.164, 3.5, 21.525], [-7.007, 2.504, 21.494], [-2.415, 0.404, 21.553], [-6.237, -0.607, 21.488]]}}], "notes_on_the_results": {"notes": ["the relaxation of cell 2 stopped before it had settled, so those values aren't a fully relaxed interface's", "the search could add or remove atoms at the chemical potentials given, as if from a reservoir, and the interface energy includes what that gained; had the two crystals been their only source, with pure elements left over, the same cells would give 1.56 J/m², or less if those elements reacted in turn", "the learned potential has this contact's own cell up to 4% from r²SCAN's, so its choice of cells, and the strain energy that the interface energy rests on, are less sure", "the valence edge is the highest level on the k-mesh, without spin–orbit coupling, so the gap and the hole barrier may be a little over this method's converged values"]}, "run_times": ["structure search with the learned potential PET-MAD, 4 runs (200 to 208 atoms): 692 to 753 s each on 16 vCPUs (Intel Xeon).", "r²SCAN relaxation, 4 runs (200 to 208 atoms): 471 to 1,642 s each on 16 vCPUs (Intel Xeon).", "r²SCAN single point (200 atoms): 1,821 s on 16 vCPUs (Intel Xeon).", "r²SCAN single point, 2 runs (202 to 208 atoms): 264 to 323 s each on 16 vCPUs (Intel Xeon).", "r²SCAN single point (206 atoms): 276 s on 60 vCPUs (Intel Xeon)."]}